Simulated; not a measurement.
{"formula": "Bi2O2Se", "space_group": "I4/mmm", "property": "an insulator's quasiparticle gap, with spin–orbit coupling", "method": {"name": "G₀W₀ with spin–orbit coupling, starting from the crystal as relaxed in r²SCAN", "program": "dft", "run_in": "G₀W₀ with spin–orbit coupling", "as_run": ["G₀W₀ from r²SCAN, by the DFT code, on the structure that r²SCAN relaxed in the DFT code, with the screening's full dependence on frequency and without phonons. Each band edge is then moved as spin–orbit coupling moves it in r²SCAN."], "by_quantity": ["band gap, least direct gap: G₀W₀ from r²SCAN, plus r²SCAN's shift by spin–orbit coupling"], "in_general": "One step of many-body perturbation theory corrects the band edges, usually r²SCAN's. With elements beyond Ni, each then moves as spin–orbit coupling moves it in r²SCAN. Excitons and phonons are left out. On 23 heavy-atom crystals it missed measured gaps by 0.2 eV on average and 0.9 at worst, mostly too wide. Beyond those, CsF's was 0.8 too narrow. Copper's filled d levels make gaps about 1 eV too narrow, probably partly because our basis is incomplete. The DFT code calculates the quasiparticle levels, and r²SCAN's with and without the coupling. Our own scripts extrapolate the first in plane waves and k-points, interpolate them onto the crystal's denser bands, and add the coupling's effect.", "caveats": ["No parameter was fitted to measurement, but r²SCAN is G₀W₀'s usual start here because it came nearest to measured gaps in tests, which may have included this crystal."]}, "notes": ["G₀W₀ from r²SCAN, by the DFT code, on the structure that r²SCAN relaxed in the DFT code, with the screening's full dependence on frequency and without phonons. Each band edge is then moved as spin–orbit coupling moves it in r²SCAN."], "structure": {"cell": {"a": 3.893, "c": 12.287}, "sites": [["Bi", "4e", 0, 0, 0.3524], ["O", "4d", 0, 0.5, 0.25], ["Se", "2a", 0, 0, 0]], "relaxed_in": "r²SCAN", "starting_structure": "a calculated one from the Materials Project"}, "values": {"band_gap_by_G₀W₀_plus_r²SCAN's_shift_by_spin–orbit_coupling_in_eV": 0.93, "least_direct_gap_by_G₀W₀_plus_r²SCAN's_shift_by_spin–orbit_coupling_in_eV": 1.69, "excess_of_the_least_direct_gap_over_the_band_gap_by_G₀W₀_plus_r²SCAN's_shift_by_spin–orbit_coupling_in_eV": 0.76}, "notes_on_the_results": {"notes": ["Band gap in G₀W₀, with spin–orbit coupling: 0.93 eV, indirect, from the zone-boundary point k = (0.5, 0, 0.5) to Γ. The least direct gap is 1.69 eV, at Γ. Here k is in the reciprocal axes of the conventional cell. Without the coupling the band gap is 1.19 eV. The steps and the error that follow are of that gap.", "In r²SCAN, G₀W₀'s two edge states lie 0.83 eV apart. With bare exact exchange in place of r²SCAN's exchange and correlation they would lie 6.1 eV apart, so screening takes back 4.9 eV. The quasiparticles' weights Z are 0.76 at the top and 0.81 at the bottom.", "Convergence: 144 k-points, with the screening and the empty bands cut off at 100 eV, give an unconverged 1.10 eV. Extrapolating the mesh, from 72 and 144 points, changes that by −0.01 eV. Extrapolating the basis, by runs with harder PAW files and cutoffs of up to 400 eV on a coarser mesh, and by a remainder that is fitted to higher cutoffs in small cells, changes it by +0.09 eV. The numerical error is about ±0.05 eV, mostly from the basis."], "on_the_method": {"caveats": ["The numerical error is about ±0.05 eV, mostly from the basis."], "uncertainty_of_the_calculation": {"band gap": "0.05 eV"}}}, "run_times": {"this_calculation": ["G₀W₀@r²SCAN quasiparticle energies with their ground state, 5 runs (5 atoms): from 8 s (2×2×2 k-mesh, 240 bands, 100 eV screening cutoff) to 4.7 min (144 k-points, 240 bands, 100 eV screening cutoff) on 4 vCPUs (Intel Xeon), summing to 9.3 min.", "G₀W₀@r²SCAN quasiparticle energies with their ground state (5 atoms, 2×2×2 k-mesh, 1,728 bands, 400 eV screening cutoff): 2.1 min on 16 vCPUs (AMD EPYC).", "r²SCAN single point with band energies (5 atoms, 243 k-points, bands at 20 k-points): 7 s on 4 vCPUs (Intel Xeon).", "r²SCAN+SOC single point with band energies (5 atoms, 147 k-points, with a search for the band edges over many further k-points): 24 s on 16 vCPUs (AMD EPYC).", "Together these used 78 vCPU-minutes."]}}